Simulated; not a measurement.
{"formula": "PdSnTe4", "space_group": "P2/m", "property": "Bader charges", "method": {"name": "r²SCAN+rVV10, with Bader's analysis of the density", "program": "our DFT code", "known_error": "In our tests on over 100 crystals, our DFT code's and VASP's mean charges of an element differed by 0.01 e in the median, and by about 0.3 e at most, in perchlorates, where our DFT code's match a calculation with all the electrons."}, "notes": ["Sites are numbered by element in the order of the structure's list, and are given only where an element's atoms differ by 0.05 e or more.", "A Bader charge is not an oxidation state: in a salt it's usually smaller, and in an alloy it also counts how the atoms share the space.", "Our own script averages the atoms' charges, and gives any maximum of the density on a bond between two like atoms of a non-metal or metalloid to those atoms.", "Electrons between the atoms, as in an electride, count as an atom's unless the density has a maximum there.", "The values leave out spin–orbit coupling."], "structure": {"cell": {"a": 5.469, "b": 4.167, "c": 7.209, "beta": 89.47}, "sites": [["Pd", "1a", 0, 0, 0], ["Sn", "1f", 0, 0.5, 0.5], ["Te", "2m", 0.2979, 0, 0.6892], ["Te", "2n", 0.2654, 0.5, 0.1424]], "relaxed_in": "r²SCAN+rVV10", "starting_structure": "a calculated one from the Alexandria database"}, "values": {"mean_charges_e": {"Pd": -0.13, "Sn": 0.73, "Te": -0.15}, "charges_of_unlike_sites_e": {"Te1": -0.26, "Te2": -0.04}, "mean_basin_volumes_Å3": {"Pd": 18.7, "Sn": 22.1, "Te": 30.9}}, "ground_state": {"method": "r²SCAN+rVV10", "program": "our DFT code", "energy_above_hull_meV_per_atom": 23, "magnetic_order": "none"}, "run_times": {"this_property": ["Our DFT code, r²SCAN+rVV10 single point with Bader charges (6 atoms, 540 k-points): 11 s on 16 vCPUs (AMD EPYC)."]}}